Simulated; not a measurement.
{"formula": "Ba2SnO2Se2", "space_group": "I4/mmm", "property": "spin–orbit splittings at the band edges", "method": {"name": "r²SCAN with spin–orbit coupling", "program": "dft", "known_error": "In our tests on 11 semiconductors with no atom heavier than tellurium, r²SCAN's split-off energies were typically 5% under the measured ones (in Carrier and Wei, arXiv:cond-mat/0403409), while its gaps are usually too narrow, and its spin splittings have had only one test against measurement (Sakano et al., arXiv:1205.3005)."}, "notes": ["The bands, and so the gap, were made self-consistent with spin–orbit coupling, with no atom moved.", "The crystal has an inversion, which with time reversal keeps every level twofold, so no band's spins are split.", "The remaining notes are on the crystal's structure and ground state.", "With spin–orbit coupling a gap in r²SCAN is usually too narrow, so it needn't be nearer the real one than the gap without."], "caution": "The crystal's structure or ground state is in some doubt; see the notes after the results.", "values": {"r²SCAN_gap_without_the_coupling_eV": 0.49, "r²SCAN_gap_with_the_coupling_eV": 0.35, "valence_top_at": "Γ", "conduction_bottom_at": "Γ", "valence_spin_splitting_meV": 0, "valence_spin_splitting_coefficient_α_eV_Å": 0, "conduction_spin_splitting_meV": 0, "conduction_spin_splitting_coefficient_α_eV_Å": 0}, "structure": {"cell": {"a": 4.44, "c": 16.037}, "sites": [["Ba", "4e", 0, 0, 0.3802], ["Sn", "2a", 0, 0, 0], ["O", "4c", 0, 0.5, 0], ["Se", "4e", 0, 0, 0.164]], "relaxed_in": "r²SCAN", "starting_structure": "a calculated one from the Alexandria database"}, "ground_state": {"method": "r²SCAN", "program": "dft", "energy_above_hull_meV_per_atom": 88, "magnetic_order": "none"}, "notes_on_the_results": {"notes": ["Without the coupling, neither edge is a threefold level that lies clear of the other bands, so no split-off energy is given.", "The remaining notes are on the crystal's structure and ground state.", "In r²SCAN, a gap as narrow as this crystal's is often half the real one, or less."]}, "run_times": {"this_property": ["r²SCAN+SOC single point with band energies (7 atoms, 100 k-points, with a search for the band edges over many further k-points): 10 s on 16 vCPUs (AMD EPYC)."]}}